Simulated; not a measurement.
{"series": "Core levels of the products of the adsorption of fluorinating gases on bare Pd(111)", "what_changes": "the gas", "about": "These values are gathered from the members' own records, and the series may have further members that aren't given here. A pair of members is compared in the methods that have both. The methods disagree on it if two put it in opposite orders, each by more than any stated margin, and it's otherwise too close to tell if one is within that margin. Signs are counted likewise. A percentage is null where the mean size is within the margin. Agreement between methods doesn't show that they're right.", "quantities": [{"quantity": "F 1s binding energy from the Fermi level, in eV", "methods_and_checks": ["Plane-wave PAW DFT in VASP 6.6.1, as the difference of total energies with and without a core hole, corrected on a surface for the hole's periodic images. Each functional takes the same structure, which r²SCAN+rVV10 in our DFT code relaxed, mostly from a learned potential's proposal. Each element's binding energies are tied to one measured line, so the functionals' agreement on their size shows little, and it's their changes between members that test them. The runs have a frozen core, and on our test molecules r²SCAN's 2p shifts of Al, Si, P and S were on average 6 to 7% larger than all-electron PySCF's, by up to 0.6 eV, and some metals' were off by as large a share or more. A small shift whose initial- and final-state parts nearly cancel can be off by a larger one. A member with unlike atoms of an element gives the sort that its note names. Unless the quantity names an element, that atom can be of another element from one member to the next, as the one that binds comes first. Outside metals each face has its own zero, its vacuum level, so a change of binding energy between faces includes that of their potentials, and spectra wouldn't show it as it stands. Members can differ in their site and coverage, and their own records have the known errors."], "members": [{"member": "F2", "note": "1s of F, bonded to 3 Pd of the surface; its sort is unchecked against measurements", "r²SCAN": 681.99, "RPBE": 682.04, "PBEsol": 682.14}, {"member": "NF3", "note": "1s of F, bonded to 3 Pd of the surface; its sort is unchecked against measurements", "r²SCAN": 682.01, "RPBE": 682.06, "PBEsol": 682.16}, {"member": "ClF3", "note": "1s of F, bonded to 3 Pd of the surface; its sort is unchecked against measurements", "r²SCAN": 681.87, "RPBE": 681.94, "PBEsol": 682.05}, {"member": "XeF2", "note": "1s of F, bonded to 3 Pd of the surface; its sort is unchecked against measurements", "r²SCAN": 682.04, "RPBE": 682.08, "PBEsol": 682.17}], "agreement": {"margin": 0.1, "all methods": {"on_each_member's_sign": {"agree": 4, "disagree": 0}, "on_each_pair's_order": {"agree": 2, "disagree": 0, "too_close_to_tell": 4}}, "RPBE against r²SCAN": {"on_each_member's_sign": {"agree": 4, "disagree": 0}, "on_each_pair's_order": {"agree": 2, "disagree": 0, "too_close_to_tell": 4}, "mean_difference": 0.0525, "mean_absolute_difference_as_percent_of_the_mean_size": 0.0, "mean_absolute_difference_in_changes_between_members_as_percent_of_their_mean_size": null}, "PBEsol against r²SCAN": {"on_each_member's_sign": {"agree": 4, "disagree": 0}, "on_each_pair's_order": {"agree": 2, "disagree": 0, "too_close_to_tell": 4}, "mean_difference": 0.152, "mean_absolute_difference_as_percent_of_the_mean_size": 0.0, "mean_absolute_difference_in_changes_between_members_as_percent_of_their_mean_size": null}}}, {"quantity": "shift of the named atom's line from the free molecule's, in eV", "methods_and_checks": ["Plane-wave PAW DFT in VASP 6.6.1, as the difference of total energies with and without a core hole, corrected on a surface for the hole's periodic images. Each functional takes the same structure, which r²SCAN+rVV10 in our DFT code relaxed, mostly from a learned potential's proposal. Each element's binding energies are tied to one measured line, so the functionals' agreement on their size shows little, and it's their changes between members that test them. The runs have a frozen core, and on our test molecules r²SCAN's 2p shifts of Al, Si, P and S were on average 6 to 7% larger than all-electron PySCF's, by up to 0.6 eV, and some metals' were off by as large a share or more. A small shift whose initial- and final-state parts nearly cancel can be off by a larger one. A member with unlike atoms of an element gives the sort that its note names. Unless the quantity names an element, that atom can be of another element from one member to the next, as the one that binds comes first. Outside metals each face has its own zero, its vacuum level, so a change of binding energy between faces includes that of their potentials, and spectra wouldn't show it as it stands. Members can differ in their site and coverage, and their own records have the known errors."], "members": [{"member": "F2", "note": "1s of F, bonded to 3 Pd of the surface; counted from free F2's F bonded to F; its sort is unchecked against measurements", "r²SCAN": -9.48, "RPBE": -9.56, "PBEsol": -9.3}, {"member": "NF3", "note": "1s of F, bonded to 3 Pd of the surface; counted from free NF3's F bonded to N; its sort is unchecked against measurements", "r²SCAN": -7.51, "RPBE": -7.46, "PBEsol": -7.22}, {"member": "ClF3", "note": "2p3/2 of Cl, bonded to 3 Pd of the surface; counted from free ClF3's Cl bonded to 3 F; its sort is unchecked against measurements", "r²SCAN": -9.52, "RPBE": -9.31, "PBEsol": -9.03}, {"member": "XeF2", "note": "3d5/2 of Xe, bonded to Pd of the surface; counted from free XeF2's Xe bonded to 2 F; its sort is unchecked against measurements", "r²SCAN": -4.72, "RPBE": -4.72, "PBEsol": -4.61}], "agreement": {"margin": 0.1, "all methods": {"on_each_member's_sign": {"agree": 4, "disagree": 0}, "on_each_pair's_order": {"agree": 5, "disagree": 0, "too_close_to_tell": 1}}, "RPBE against r²SCAN": {"on_each_member's_sign": {"agree": 4, "disagree": 0}, "on_each_pair's_order": {"agree": 5, "disagree": 0, "too_close_to_tell": 1}, "mean_difference": 0.045, "mean_absolute_difference_as_percent_of_the_mean_size": 1.1, "mean_absolute_difference_in_changes_between_members_as_percent_of_their_mean_size": 5.6}, "PBEsol against r²SCAN": {"on_each_member's_sign": {"agree": 4, "disagree": 0}, "on_each_pair's_order": {"agree": 5, "disagree": 0, "too_close_to_tell": 1}, "mean_difference": 0.267, "mean_absolute_difference_as_percent_of_the_mean_size": 3.4, "mean_absolute_difference_in_changes_between_members_as_percent_of_their_mean_size": 7.6}}}, {"quantity": "shift from the substrate's own line, of a surface atom that the species has changed, in eV", "methods_and_checks": ["Plane-wave PAW DFT in VASP 6.6.1, as the difference of total energies with and without a core hole, corrected on a surface for the hole's periodic images. Each functional takes the same structure, which r²SCAN+rVV10 in our DFT code relaxed, mostly from a learned potential's proposal. Each element's binding energies are tied to one measured line, so the functionals' agreement on their size shows little, and it's their changes between members that test them. The runs have a frozen core, and on our test molecules r²SCAN's 2p shifts of Al, Si, P and S were on average 6 to 7% larger than all-electron PySCF's, by up to 0.6 eV, and some metals' were off by as large a share or more. A small shift whose initial- and final-state parts nearly cancel can be off by a larger one. A member with unlike atoms of an element gives the sort that its note names. Unless the quantity names an element, that atom can be of another element from one member to the next, as the one that binds comes first. Outside metals each face has its own zero, its vacuum level, so a change of binding energy between faces includes that of their potentials, and spectra wouldn't show it as it stands. Members can differ in their site and coverage, and their own records have the known errors."], "members": [{"member": "F2", "note": "3d5/2 of surface Pd bonded to 9 Pd, and to F of the species; its sort is unchecked against measurements", "r²SCAN": -0.29, "RPBE": -0.3, "PBEsol": -0.3}, {"member": "NF3", "note": "3d5/2 of surface Pd bonded to 9 Pd, and to N of the species; its sort is unchecked against measurements", "r²SCAN": 1.11, "RPBE": 1.01, "PBEsol": 0.99}, {"member": "ClF3", "note": "3d5/2 of surface Pd bonded to 9 Pd, and to F of the species; its sort is unchecked against measurements", "r²SCAN": -0.26, "RPBE": -0.27, "PBEsol": -0.27}, {"member": "XeF2", "note": "3d5/2 of surface Pd bonded to 9 Pd, and to F of the species; its sort is unchecked against measurements", "r²SCAN": -0.28, "RPBE": -0.29, "PBEsol": -0.29}], "agreement": {"margin": 0.1, "all methods": {"on_each_member's_sign": {"agree": 4, "disagree": 0}, "on_each_pair's_order": {"agree": 3, "disagree": 0, "too_close_to_tell": 3}}, "RPBE against r²SCAN": {"on_each_member's_sign": {"agree": 4, "disagree": 0}, "on_each_pair's_order": {"agree": 3, "disagree": 0, "too_close_to_tell": 3}, "mean_difference": -0.0325, "mean_absolute_difference_as_percent_of_the_mean_size": 6.7, "mean_absolute_difference_in_changes_between_members_as_percent_of_their_mean_size": 6.4}, "PBEsol against r²SCAN": {"on_each_member's_sign": {"agree": 4, "disagree": 0}, "on_each_pair's_order": {"agree": 3, "disagree": 0, "too_close_to_tell": 3}, "mean_difference": -0.0375, "mean_absolute_difference_as_percent_of_the_mean_size": 7.7, "mean_absolute_difference_in_changes_between_members_as_percent_of_their_mean_size": 7.8}}}]}